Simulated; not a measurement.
{"formula": "Ti6O11", "space_group": "P-1", "property": "magnetic ground state among collinear orders", "method": {"name": "r²SCAN+U (U = 1.4 eV on Ti)", "program": "dft", "known_error": "On oxides and halides with a U in our tests, it told rightly whether a magnet has a net moment or is an antiferromagnet in 158 of 184, missed measured ordered moments by 0.3 μB on average, and gave an order to 10 of 11 that really have none. Its competing phases and elements may have used any of our builds. Put on one zero, their energies agreed within 0.13 meV per atom in nine of ten, but about one magnetic run in fifty ended in another state."}, "notes": ["The moments are spins alone, and a site's is that within a sphere whose radius is about 0.4 of its atom's shortest bond.", "A label such as Ti2 counts that element's sites, in the structure's order.", "A U can give moments to a compound with one d electron that really has none, as it does the metal SrVO₃, and VO₂, whose ions really pair.", "With a U, an order of the d orbitals can distort a crystal far more than it really does."], "caution": "Some of these results are doubtful; see the notes after them.", "structure": {"cell": {"a": 5.307, "b": 7.526, "c": 21.008, "alpha": 87.87, "beta": 86.97, "gamma": 69.54}, "sites": [["Ti", "2i", 0.0467, 0.0171, 0.354], ["Ti", "2i", 0.0937, 0.0319, 0.0588], ["Ti", "2i", 0.1429, 0.3801, 0.2965], ["Ti", "2i", 0.1481, 0.0483, 0.2058], ["Ti", "2i", 0.1723, 0.3908, 0.115], ["Ti", "2i", 0.2098, 0.071, 0.5247], ["Ti", "2i", 0.2904, 0.4309, 0.4734], ["Ti", "2i", 0.3278, 0.1098, 0.8857], ["Ti", "2i", 0.3527, 0.4494, 0.7934], ["Ti", "2i", 0.3617, 0.1211, 0.7012], ["Ti", "2i", 0.4062, 0.4693, 0.9413], ["Ti", "2i", 0.4493, 0.4846, 0.6452], ["O", "2i", 0.0172, 0.338, 0.5187], ["O", "2i", 0.021, 0.3407, 0.2051], ["O", "2i", 0.0657, 0.0222, 0.8547], ["O", "2i", 0.072, 0.0254, 0.4446], ["O", "2i", 0.0844, 0.0294, 0.7288], ["O", "2i", 0.0909, 0.6972, 0.9322], ["O", "2i", 0.1342, 0.7132, 0.6531], ["O", "2i", 0.1529, 0.3837, 0.8792], ["O", "2i", 0.1843, 0.0602, 0.9669], ["O", "2i", 0.1944, 0.3903, 0.7066], ["O", "2i", 0.2356, 0.0784, 0.6185], ["O", "2i", 0.2704, 0.4235, 0.3826], ["O", "2i", 0.3142, 0.0962, 0.2928], ["O", "2i", 0.3169, 0.4382, 0.033], ["O", "2i", 0.3477, 0.1152, 0.121], ["O", "2i", 0.3649, 0.7894, 0.3487], ["O", "2i", 0.4091, 0.8031, 0.0682], ["O", "2i", 0.4233, 0.4755, 0.2712], ["O", "2i", 0.4227, 0.4759, 0.5551], ["O", "2i", 0.4335, 0.4777, 0.1453], ["O", "2i", 0.4729, 0.1577, 0.7933], ["O", "2i", 0.4848, 0.1605, 0.4811]], "relaxed_in": "r²SCAN+U (U = 1.4 eV on Ti)", "starting_structure": "a calculated one from the Open Quantum Materials Database"}, "values": {"magnetic_order": "ferrimagnetic", "kind_of_order_is_decided_in_this_method": false, "net_moment_μB_per_formula_unit": 0.5, "magnetisation_T": 0.03, "site_moments_μB": {"Ti2": 0.31, "Ti11": -0.31, "Ti4": -0.64, "Ti9": 0.64, "Ti7": 0.04, "Ti10": 0.05, "Ti3": 0.57, "O18": -0.03}, "list_of_orders": [{"order": "parallel spins", "energy_meV_per_magnetic_atom": 0}, {"order": "spins opposed in none of the Ti–Ti pairs at 3.14 Å, half at 3.19 Å and all at 3.77 Å", "energy_meV_per_magnetic_atom": 49}, {"order": "spins opposed in all of the Ti–Ti pairs at 3.14 Å, none at 3.19 Å and none at 3.77 Å", "energy_meV_per_magnetic_atom": 122}, {"order": "spins opposed in all of the Ti–Ti pairs at 3.14 Å, all at 3.19 Å and 1/4 at 3.77 Å", "energy_meV_per_magnetic_atom": 129}]}, "ground_state": {"method": "r²SCAN+U", "program": "dft", "energy_above_hull_meV_per_atom": 15}, "notes_on_the_results": {"notes": ["As its structure relaxed, its spins took another pattern, or gathered on other atoms, than in any order that was first compared. In most such crystals with a gap, another of our runs found a state with parallel spins that lay nearly as low, or lower. So its lead over parallel spins may not measure their coupling, and the kind of order isn't decided.", "By their coarse meshes of k-points, the list's energies can be several meV off.", "The crystal's relaxation began in space group C2/m with 34 atoms in the primitive cell, and didn't keep that symmetry.", "Another structure of this formula, a measured one (COD 1008195) in space group P-1 too but with its atoms arranged differently, lies 11 meV per atom below the crystal.", "Spins are opposed in all of the Ti3–Ti4 pairs at 3.19 Å and in none of the Ti3–Ti9 pairs at 3.75 Å. The pairs that O bridges at over 140° are Ti–O–Ti at 3.76 Å (151 to 152°), 2/3 opposed.", "This is the lowest state found from 32 collinear starts. The list's distances and energies, per magnetic atom, are from rougher runs with fewer k-points, on one structure close to the final one. The order that ends lowest has all at 3.14 Å, half at 3.19 Å and 4/5 at 3.77 Å opposed. With the two compared states relaxed and with the full k-points, this state lies 79 meV per magnetic atom below parallel spins. The list leaves out further states, from +130 up. The atoms that count as magnetic here are 1/4 of the Ti.", "This order ends lower than any in the list, after a relaxation that shifts atoms by up to 0.05 Å.", "The electrons with a U may settle in several states, and this is the lowest that a search found in this cell. The orbitals with a U have less symmetry than the starting structure, and the atoms were free to follow."]}}